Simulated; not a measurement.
{"formula": "ScZrIn", "space_group": "P6_3/mmc", "property": "electric field gradients and quadrupole couplings", "method": {"name": "r²SCAN", "program": "dft", "known_error": "In our tests on 74 crystals, none a known magnet or with a U, 83 quadrupole couplings lay typically 10% from the measured ones, but small ones can be far off, and in four salts with nearly degenerate d orbitals Fe's Mössbauer splittings were mostly 1.6 to 3 times too large."}, "notes": ["The gradients are for atoms at rest. Vzz is the tensor's principal value of largest size. A coupling is the size of eQVzz/h, for the isotope's tabulated quadrupole moment Q (Stone, IAEA, INDC(NDS)-0833, 2021).", "Spin–orbit coupling is left out, which can move the gradients at and beside In. In our tests it moved some heavy elements' by next to nothing, and Bi's in Bi₂Se₃ by over half.", "The gradients are those of the magnetic state, whose order, uneven filling of the orbitals or slight distortion can give a site a gradient or an asymmetry that the structure's symmetry forbids. Where it makes a site's atoms differ, the largest is given. An NQR line leaves out the hyperfine field of that order, which would split it.", "The remaining notes are on the crystal's structure and ground state.", "r²SCAN can give a metal moments that are too large, or that the real one lacks, and can choose the wrong order."], "caution": "Some of these results are doubtful; see the notes after them.", "structure": {"cell": {"a": 5.029, "c": 6.224}, "sites": [["Sc", "2c", "1/3", "2/3", 0.25], ["Zr", "2a", 0, 0, 0], ["In", "2d", "1/3", "2/3", 0.75]], "relaxed_in": "r²SCAN", "starting_structure": "a calculated one from the Alexandria database"}, "values": {"sites": {"Sc": {"Vzz_1e21_V_per_m2": 1.99, "asymmetry": 0.0, "isotope": "45Sc", "quadrupole_coupling_size_MHz": 10.6, "highest_NQR_line_MHz": 2.27}, "Zr": {"Vzz_1e21_V_per_m2": -2.96, "asymmetry": 0.38, "isotope": "91Zr", "quadrupole_coupling_size_MHz": 12.6, "highest_NQR_line_MHz": 3.68}, "In": {"Vzz_1e21_V_per_m2": 4.08, "asymmetry": 0.21, "Vzz_axis": "along c (towards a neighbouring Sc)", "isotope": "115In", "quadrupole_coupling_size_MHz": 76.2, "highest_NQR_line_MHz": 12.7}}}, "ground_state": {"method": "r²SCAN", "program": "dft", "energy_above_hull_meV_per_atom": 1, "magnetic_order": "antiferromagnetic"}, "notes_on_the_results": {"notes": ["By Löwdin's projections, In's p orbital along the axis of Vzz holds 0.91 electrons, and the two across it 0.97 each on average. These counts move charge from anions to cations, so they compare only between sites with like neighbours, and to about 0.03 electron. In our tests an imbalance of under 0.2 electron followed the gradient poorly.", "At Sc and Zr, a coarser mesh of k-points may change the gradient by up to a quarter, or by 0.04 × 10²¹ V/m² where it is small.", "The remaining notes are on the crystal's structure and ground state.", "A non-collinear magnetic order, of which none was calculated, is likely to be lower.", "In its magnetic order, a distortion strains the crystal by up to 0.8%, which is averaged out in the structure that is given."]}, "run_times": {"this_property": ["r²SCAN single point with electric field gradients, 2 runs (12 atoms, spin-polarised): 26 s (336 k-points) and 44 s (720 k-points) on 16 vCPUs (AMD EPYC).", "r²SCAN single point (12 atoms, 400 k-points, spin-polarised): 32 s on 16 vCPUs (AMD EPYC).", "Together these used 27 vCPU-minutes."]}}